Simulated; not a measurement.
{"formula": "Y2NiIr3Ga4", "space_group": "P-4m2", "property": "optical response and colour of a metal", "method": {"name": "r²SCAN", "program": "dft", "known_error": "In our tests on 21 metals, its reflectance near 633 nm missed the measured one by 4 percentage points in the median, but by 19 to 28 in copper, TiN and AuAl₂, and in an earlier test by 38 in VN."}, "notes": ["The spectrum is that of independent particles, without local fields or spin–orbit coupling. The free electrons' damping isn't calculated, but taken as 0.1 eV. The transitions between bands are smeared by 0.1 eV, and their lifetimes, which would smooth peaks and dips, are left out.", "A reflectance is a flat surface's at normal incidence, and the colour is that of its mirror reflection in daylight. They and ε are means over polarisations. The film is free-standing and has that mean ε, and the sunlight is AM1.5G. The sphere is far smaller than the wavelength, and a value for a range is a mean over photon energy. The dip is the lowest clear local minimum from 390 to 750 nm, and its place is only rough.", "The lowest plasmon is taken as the first energy at which ε₁ rises through zero with an ε₂ under 2, or under 5 if that zero is sharp. The strongest peak of energy loss can lie far higher. Over 8 eV ε₁ often grazes zero, so the plasmon can be many eV wide, and another zero could have counted. Its energy hasn't been tested against measurement."], "values": {"unscreened_plasma_energy_of_free_electrons_eV": 4.23, "least_unscreened_plasma_energy_over_polarisations_eV": 3.34, "polarisation_of_plasmon_and_onset": "across c", "lowest_plasmon_eV": 15.06, "interband_onset_eV": null, "reflectance_percent": {"450 nm": 54, "550 nm": 55, "633 nm": 55, "650 nm": 56}, "permittivity_at_633_nm": {"ε1": -2.7, "ε2": 18}, "dip_in_reflectance": {"wavelength_nm": 490, "reflectance_percent": 51}, "interband_ε2": {"0.5 eV": 91, "0.75 eV": 54, "1 eV": 33, "1.25 eV": 23, "1.5 eV": 22, "2 eV": 18, "3 eV": 13, "5 eV": 7.5}, "plasmonic_quality_−ε1/ε2_at_633_nm": 0.15, "colour_CIELAB": {"L*": 79, "a*": 1, "b*": 0, "C*": 1}, "sunlight_absorbed_by_an_opaque_piece_percent": 39, "daylight_through_a_10_nm_film_percent": 25, "width_of_hyperbolic_range_eV": 0.0, "absorption_of_a_small_sphere_in_water_um2_per_um3": {"400 to 700 nm": 16, "700 to 1350 nm": 5.7}, "mean_interband_ε2_from_800_to_2500_nm": 40}, "structure": {"cell": {"a": 4.066, "c": 10.558}, "sites": [["Y", "2g", 0, 0.5, 0.2433], ["Ni", "1a", 0, 0, 0], ["Ir", "1b", 0.5, 0.5, 0], ["Ir", "2g", 0, 0.5, 0.6403], ["Ga", "1c", 0.5, 0.5, 0.5], ["Ga", "1d", 0, 0, 0.5], ["Ga", "2g", 0, 0.5, 0.8742]], "relaxed_in": "r²SCAN", "starting_structure": "a calculated one from the Alexandria database"}, "ground_state": {"method": "r²SCAN", "program": "dft", "energy_above_hull_meV_per_atom": 28, "magnetic_order": "none"}, "notes_on_the_results": {"notes": ["The free electrons' plasma energy is 4.23 eV (4.6 across c and 3.3 along c). The plasmon is given for light polarised across c, where the crystal conducts best. That polarisation's ε₁ first rises through zero at 4.23 eV, but with an ε₂ of 5.4 that is too damped to count as a plasmon. The lowest zero that is sharp, or has little loss, is the plasmon at 15.06 eV.", "For light polarised across c, the ε₂ of the transitions between bands is already over 1 at 0.3 eV, the lowest energy that is looked at, so no onset is given. A clear window, in which it stays under 1 just above the plasmon, is looked for only where the plasmon lies under 5 eV.", "At 633 nm, depending on the polarisation, it reflects 57% across c and 52% along c, a contrast of 5 points.", "The absorption of a small sphere of it in water has no strong, clear peak between 0.5 and 5 eV, but rises to 55 μm² per μm³ by 5 eV. The sphere's plasmon needs ε₁ near −3.5 and a small ε₂.", "From 4.24 eV to 7.31 eV, ε₁ is negative for one polarisation and positive for another, and that is the widest of several such stretches. But to count as hyperbolic it has to be larger in size than ε₂ in both, and no such range is 0.05 eV wide. Within that stretch it comes nearest at 5.60 eV, where ε is 1.0 + 6.1i across c and −1.1 + 5.7i along c."]}, "run_times": {"this_property": ["r²SCAN single point with independent-particle optics (10 atoms, 324 k-points, 162-point k-mesh for the optics, 158 bands, k·p interpolation between the k-points): 2.5 min on 4 vCPUs (AMD EPYC)."]}}